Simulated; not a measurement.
{"material": "AlN with In on 8.33% of the cation sites, with the dopants in quasi-random arrangement 2, stress-free", "series": ["AlN with 4 In on cation sites, in a cell of 48 formula units, stress-free: the dopants' arrangement changes", "AlN with 4 X on cation sites, in a cell of 48 formula units, with the dopants in quasi-random arrangement 2, stress-free: the element X changes", "AlN with n In on cation sites, in a cell of 48 formula units, with the dopants in quasi-random arrangement 2, stress-free: the number n changes"], "method": "Plane-wave PAW DFT in our DFT code, with static nuclei, in a neutral periodic cell of 48 formula units, Al44In4N48. Structures were searched with the learned potential PET-MAD, which also proposed the steps, and relaxed on r²SCAN+rVV10's forces at the k-point (¼, ¼, ¼). Values in r²SCAN, PBEsol and LDA are each relaxed again in that functional, on its own lattice, and HSE06's are single points on the r²SCAN+rVV10 structures. Energies, gaps and charges are taken on four k-points that include Γ, after a search for lower electronic states, which also tries spin in the main method, and in the others if the gap is narrow. A gap is between the last filled and the first empty level there, a defect's included. The smooth cutoff is centred at 570 eV, or 510 eV in HSE06. The cell's size and c/a are free, and it keeps its hexagonal shape. The cations are in one fixed quasi-random arrangement. Coordinations are Hoppe's effective ones, with their weighted bond lengths. The dopants' and vacancies' sites aren't searched again in the reversed state, so it can differ in energy. Uniform reversal is a climbing elastic band on which the columns of atoms along c are held in step. The atoms are otherwise free. A barrier is its top over the starting state. That top wasn't tested for a second unstable direction, so a lower way may lie beside it. The polarisation is half the charge that a reversal moves along c, by Berry phases. Those phases, and the images' and the reversed state's energies, are at (¼, ¼, ¼). The steepest slope is the field along c at which the band's own path would run downhill throughout. Nothing is relaxed in a field, so it only estimates the intrinsic coercive field. Real films switch by nuclei and moving walls, at lower fields. The free path holds no atoms, and its barrier depends on the cell's size. It was searched with PET-MAD, on which its way between the saddles rests. The other methods have only the saddle that is highest in the main one.", "known_errors": ["The checks against measurements give mean differences, for r²SCAN+rVV10 unless another method is named. Our marks were set beforehand. A value's is in brackets, and changes between compositions or stresses have to be within 50% of their size, with 80% going the right way.", "The polarisation, against the remanent one of AlScN, AlBN, AlYN, AlGdN, GaScN and ZnMgO films: 7% off on 15 values (mark 10%); the changes are 37% off; 6 of 6 go the right way. This met our marks.", "The steepest slope of a uniform reversal's energy against its polarisation, in stress-free cells, against alloy films' coercive fields: 4.0 times as large on 9 values (mark 50%). This missed our marks. In clamped AlScN it's 6 times. Films switch by nuclei and moving walls.", "That slope's relative changes, against those of coercive fields: the changes are 39% off; 12 of 14 go the right way. This met our marks.", "Barriers have no measured values. Other dopants weren't checked, nor the effects of vacancies.", "VASP's r²SCAN+rVV10 differs by 1% on 6 barriers (of 228 meV per formula unit on average).", "In undoped crystals, on 24 barriers (of 409 meV per formula unit on average), the differences from the RPA are 3% for r²SCAN+rVV10, 4% for r²SCAN, 8% for PBEsol, 4% for LDA and 2% for HSE06.", "The free path is searched twice, the second time harder, and the lower sound one is kept. ", "Our DFT code warns that the Berry phases' mesh is coarse, but 2×2×4 k-points changed 7 polarisations by 0.2% at most.", "Another quasi-random arrangement of the dopants changed 12 uniform barriers by 4% on average, and 19 meV per formula unit at most."], "starting_state": {"r²SCAN+rVV10": {"a_A": 3.138, "c_A": 5.038, "c_over_a": 1.605, "mean_u": 0.381, "least_and_most_buckling_of_a_column_A": [0.49, 0.64], "volume_per_cation_site_A3": 21.48, "by_element": {"Al": {"coordination": 4.0, "bond_A": 1.895, "bader_charge_e": 2.5}, "In": {"coordination": 4.0, "bond_A": 2.103, "bader_charge_e": 1.55}, "N": {"coordination": 3.9, "bond_A": 1.903, "bader_charge_e": -2.42}}}, "gap_eV": {"r²SCAN+rVV10": 4.02, "HSE06": 4.8}}, "uniform_reversal": {"by the layered hexagonal structure": {"motion": "Each buckled layer flattens, and buckles the other way.", "barrier_meV_per_formula_unit": {"r²SCAN+rVV10": 267.0, "r²SCAN": 276.8, "PBEsol": 234.2, "LDA": 236.2, "HSE06": 266.3}, "polarisation_uC_per_cm2": {"r²SCAN+rVV10": 132.7, "r²SCAN": 132.4, "PBEsol": 131.8, "LDA": 134.0}, "steepest_slope_as_a_field_there_and_back_MV_per_cm": {"r²SCAN+rVV10": [33.8, 33.8], "r²SCAN": [34.5, 34.5], "PBEsol": [30.0, 30.0], "LDA": [30.6, 30.6]}, "reversed_state's_energy_meV_per_formula_unit": {"r²SCAN+rVV10": -0.3, "r²SCAN": -0.4, "PBEsol": -0.3, "LDA": -0.3}, "r²SCAN+rVV10": {"anions'_mean_travel_against_the_cations_A": 1.199, "effective_charge_of_an_anion_over_that_travel_e": -2.97, "images": {"charge_switched_uC_per_cm2": [0.0, 8.2, 19.3, 35.2, 58.1, 90.8, 133.1, 174.5, 206.3, 229.8, 246.1, 257.2, 265.4], "energy_meV_per_formula_unit": [0.0, 19.6, 68.3, 137.5, 210.9, 260.7, 267.4, 260.9, 213.3, 138.8, 68.0, 19.2, -0.3], "largest_force_left_eV_per_A": 0.04}}, "top": {"r²SCAN+rVV10": {"a_A": 3.323, "c_A": 4.23, "c_over_a": 1.273, "mean_u": 0.5003, "least_and_most_buckling_of_a_column_A": [0.0, 0.0], "volume_per_cation_site_A3": 20.23, "by_element": {"Al": {"coordination": 4.5, "bond_A": 1.95, "bader_charge_e": 2.52}, "In": {"coordination": 4.8, "bond_A": 2.133, "bader_charge_e": 1.66}, "N": {"coordination": 4.5, "bond_A": 1.959, "bader_charge_e": -2.45}}}, "gap_eV": {"r²SCAN+rVV10": 3.26, "HSE06": 4.03}}}}, "lowest_free_path_found": {"search": "PET-MAD relaxed 10 paths, towards 1 reversed state. The one that was kept, by its r²SCAN+rVV10 top, began as the route by the layered hexagonal structure, taken by single columns. It has 20 high summits in PET-MAD, of which r²SCAN+rVV10 refined 1.", "barrier_meV_per_formula_unit": {"r²SCAN+rVV10": 90.1, "r²SCAN": 86.2, "PBEsol": 88.0, "LDA": 91.8, "HSE06": 86.7}, "r²SCAN+rVV10": {"barrier_eV_per_cell": 4.32, "barrier_over_the_lowest_uniform_one": 0.34, "columns_at_the_top": {"under a fifth of the way": 14, "on their way": 1, "over four fifths of the way": 9}}, "top": {"r²SCAN+rVV10": {"a_A": 3.147, "c_A": 5.111, "c_over_a": 1.624, "mean_u": 0.4785, "least_and_most_buckling_of_a_column_A": [-0.65, 0.68], "volume_per_cation_site_A3": 21.92, "by_element": {"Al": {"coordination": 3.9, "bond_A": 1.89, "bader_charge_e": 2.5}, "In": {"coordination": 3.9, "bond_A": 2.099, "bader_charge_e": 1.56}, "N": {"coordination": 3.8, "bond_A": 1.898, "bader_charge_e": -2.42}}}, "gap_eV": {"r²SCAN+rVV10": 3.66, "HSE06": 4.42}}}, "changes": {"from": "AlN with In on 8.33% of the cation sites, stress-free", "the barrier to uniform reversal by the layered hexagonal structure, in meV per formula unit": {"r²SCAN+rVV10": 0.6, "r²SCAN": 0.7, "PBEsol": 0.5, "LDA": 0.4, "HSE06": 0.6, "methods_agree_on_the_sign": "too close to tell"}, "the barrier on the lowest free path found, in meV per formula unit": {"r²SCAN+rVV10": -2.7, "r²SCAN": -2.5, "PBEsol": -2.8, "LDA": -2.9, "HSE06": -2.2, "methods_agree_on_the_sign": "yes"}, "the polarisation that reverses by the layered hexagonal structure, in μC/cm²": {"r²SCAN+rVV10": 0.2, "r²SCAN": 0.1, "PBEsol": 0.1, "LDA": 0.1, "methods_agree_on_the_sign": "too close to tell"}}, "r²SCAN+rVV10_structure_at_the_top_by_the_layered_hexagonal_structure": {"cell_A": [[9.97, 0.0, 0.0], [0.0, 11.512, 0.0], [0.0, 0.0, 8.46]], "fractional_positions": {"Al": "0.9984 0.9999 0.9709; 0.1627 0.2461 0.9707; 0.0005 0.1652 0.2213; 0.1588 0.4142 0.2265; 0.9990 0.0003 0.4697; 0.1651 0.2477 0.4699; 0.0026 0.1654 0.7192; 0.1612 0.4134 0.7143; 0.9975 0.5013 0.9699; 0.1596 0.7554 0.9700; 0.0005 0.6670 0.2226; 0.1640 0.9182 0.2219; 0.9995 0.5015 0.4707; 0.1629 0.7535 0.4708; 0.0012 0.6672 0.7180; 0.1647 0.9184 0.7187; 0.3296 0.0026 0.9706; 0.4994 0.2436 0.9703; 0.3290 0.1631 0.2215; 0.3304 0.0003 0.4698; 0.4971 0.2461 0.4693; 0.3280 0.1654 0.7186; 0.5011 0.4168 0.7152; 0.3266 0.6724 0.2296; 0.4984 0.9205 0.2266; 0.3282 0.5012 0.4736; 0.5004 0.7510 0.4703; 0.3283 0.6703 0.7114; 0.4977 0.9178 0.7139; 0.6705 0.9988 0.9757; 0.8387 0.2519 0.9753; 0.6701 0.1634 0.2210; 0.8381 0.4181 0.2221; 0.6692 0.9964 0.4650; 0.8377 0.2516 0.4652; 0.8383 0.4190 0.7179; 0.6763 0.4987 0.9646; 0.8383 0.7495 0.9700; 0.6726 0.6687 0.2269; 0.8360 0.9151 0.2217; 0.6717 0.5008 0.4748; 0.8362 0.7504 0.4704; 0.6710 0.6669 0.7131; 0.8361 0.9129 0.7188", "In": "0.5022 0.4167 0.2218; 0.3285 0.4974 0.9684; 0.5041 0.7537 0.9703; 0.6704 0.1652 0.7198", "N": "0.9992 0.0001 0.2206; 0.1657 0.2488 0.2227; 0.9999 0.1648 0.4680; 0.1617 0.4134 0.4725; 0.9982 0.0005 0.7202; 0.1653 0.2476 0.7182; 0.9995 0.1637 0.9729; 0.1485 0.4064 0.9691; 0.0000 0.5020 0.2223; 0.1621 0.7545 0.2240; 0.0004 0.6667 0.4697; 0.1645 0.9189 0.4716; 0.0008 0.5033 0.7186; 0.1630 0.7535 0.7171; 0.0011 0.6667 0.9712; 0.1643 0.9194 0.9693; 0.3292 0.9985 0.2220; 0.4980 0.2338 0.2205; 0.3304 0.1652 0.4695; 0.5018 0.4158 0.4813; 0.3314 0.9997 0.7188; 0.4855 0.2524 0.7191; 0.3292 0.1669 0.9709; 0.5168 0.4089 0.9560; 0.3158 0.5073 0.2361; 0.5010 0.7501 0.2347; 0.3294 0.6706 0.4712; 0.4983 0.9201 0.4679; 0.3293 0.5015 0.7065; 0.4996 0.7500 0.7061; 0.3181 0.6762 0.9703; 0.4992 0.9349 0.9728; 0.6699 0.9960 0.2230; 0.8365 0.2520 0.2208; 0.6696 0.1659 0.4579; 0.8360 0.4166 0.4704; 0.6684 0.9834 0.7182; 0.8502 0.2578 0.7200; 0.6720 0.1656 0.9830; 0.8367 0.4161 0.9702; 0.6829 0.5076 0.2236; 0.8362 0.7510 0.2222; 0.6699 0.6678 0.4726; 0.8359 0.9155 0.4692; 0.6709 0.5004 0.7158; 0.8370 0.7493 0.7184; 0.6828 0.6602 0.9677; 0.8349 0.9147 0.9716"}}, "run_times": ["one route's r²SCAN+rVV10 relaxations and elastic bands in our DFT code, with starts and steps from PET-MAD (96 atoms): 631 s on 8 vCPUs (Intel Xeon).", "a search for paths with PET-MAD, and its r²SCAN+rVV10 saddles in our DFT code, 2 runs (96 atoms): 2,319 to 7,764 s each on 16 vCPUs (Intel Xeon).", "r²SCAN+rVV10 single points in our DFT code, with a search for lower electronic states and Bader charges (96 atoms): 400 s on 8 vCPUs (Intel Xeon).", "the phases, bands and saddle relaxed again in r²SCAN, in our DFT code, with steps from PET-MAD (96 atoms): 292 s on 8 vCPUs (Intel Xeon).", "r²SCAN single points in our DFT code, with a search for lower electronic states (96 atoms): 95 s on 8 vCPUs (Intel Xeon).", "the phases, bands and saddle relaxed again in PBEsol, in our DFT code, with steps from PET-MAD (96 atoms): 215 s on 8 vCPUs (AMD EPYC).", "PBEsol single points in our DFT code, with a search for lower electronic states (96 atoms): 68 s on 8 vCPUs (Intel Xeon).", "the phases, bands and saddle relaxed again in LDA, in our DFT code, with steps from PET-MAD (96 atoms): 361 s on 8 vCPUs (Intel Xeon).", "LDA single points in our DFT code, with a search for lower electronic states (96 atoms): 67 s on 8 vCPUs (Intel Xeon).", "HSE06 single points in our DFT code, with a search for lower electronic states (96 atoms): 586 s on 16 vCPUs (AMD EPYC).", "r²SCAN+rVV10 single points in our DFT code, with a search for lower electronic states and Berry phases (96 atoms): 324 s on 8 vCPUs (Intel Xeon).", "r²SCAN single points in our DFT code, with a search for lower electronic states and Berry phases (96 atoms): 155 s on 8 vCPUs (Intel Xeon).", "PBEsol single points in our DFT code, with a search for lower electronic states and Berry phases (96 atoms): 89 s on 8 vCPUs (Intel Xeon).", "LDA single points in our DFT code, with a search for lower electronic states and Berry phases (96 atoms): 185 s on 8 vCPUs (Intel Xeon)."]}